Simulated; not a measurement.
{"formula": "MgGaAlTe3Se", "space_group": "P1", "property": "phonon spectrum", "method": {"name": "harmonic phonons by finite displacements in r²SCAN+rVV10", "program": "The DFT code for the forces and phonopy 4.13 for the dynamical matrices, with our own scripts for the force constants, their interpolation and the sums", "known_error": "In our tests of r²SCAN on insulators without moments, the highest optical frequency at Γ, without any longitudinal shift, was typically 1.3% from the measured one (91 crystals) and the entropy at 298 K 1.2% (62), with nine in ten within about 6 and 4%, but one soft polar mode was 30% too low. Those tests had phonopy's usual interpolation, and not this one, which hasn't been tested against measurement. It's least sure for the softest sound waves, which it can make too stiff or too soft, and so for the displacements, above all in layers, chains or molecules."}, "notes": ["The force constants are from frozen waves at 8 distinct wavevectors, on a superlattice that is at least 12 Å across.", "The LO–TO splitting is from Born charges and ε∞ found by perturbation theory with r²SCAN.", "The optical frequencies at Γ are without the shift of the longitudinal modes.", "The sums over the modes are given whether or not the crystal survives to each temperature, and leave out anharmonicity and thermal expansion.", "An instability between the calculated wavevectors could be missed, as could a weak one to a uniform strain.", "The Debye temperature is that of a Debye spectrum with the same mean frequency, and can lie far from the usual one, which rests on the sound waves.", "Wavevectors q are in the reciprocal axes of the conventional cell.", "The values leave out spin–orbit coupling.", "The remaining notes are on the crystal's structure and ground state.", "The gap in r²SCAN+rVV10 is typically 20 to 30% too narrow, by our tests.", "With spin–orbit coupling a gap in r²SCAN+rVV10 is usually too narrow, so it needn't be nearer the real one than the gap without."], "values": {"has_imaginary_modes": false, "highest_frequency_cm-1": 357, "optical_frequencies_at_gamma_cm-1": [61, 68, 83, 88, 93, 102, 113, 141, 159, 201, 204, 224, 238, 245, 268, 290, 323, 341], "highest_longitudinal_frequency_at_gamma_cm-1": 356, "frequencies_at_zone_boundary_cm-1": {"q = (0, 1/2, 0)": [36, 51, 58, 66, 71, 74, 82, 93, 104, 115, 132, 150, 205, 210, 224, 238, 244, 276, 283, 334, 352], "q = (1/2, 0, 1/2)": [37, 49, 62, 64, 71, 76, 85, 90, 101, 115, 134, 150, 204, 206, 224, 242, 253, 270, 280, 330, 357], "q = (0, 1/2, 1/2)": [37, 50, 57, 64, 74, 78, 80, 90, 104, 114, 131, 154, 205, 207, 226, 240, 249, 266, 289, 339, 346], "q = (1/2, 1/2, 0)": [38, 45, 51, 56, 59, 63, 80, 82, 112, 124, 149, 152, 203, 210, 228, 239, 251, 274, 290, 336, 347], "q = (1/2, 1/2, 1/2)": [40, 44, 49, 52, 56, 67, 78, 89, 105, 131, 144, 155, 204, 208, 228, 243, 246, 272, 290, 329, 355], "q = (1/2, 0, 0)": [44, 51, 56, 64, 69, 73, 86, 89, 104, 113, 132, 155, 204, 211, 223, 237, 250, 270, 287, 332, 350], "q = (0, 0, 1/2)": [52, 54, 59, 63, 67, 68, 70, 74, 90, 112, 145, 154, 201, 205, 225, 242, 253, 282, 300, 338, 354]}, "dispersion_cm-1": {"(ζ, 0, 0)": {"ζ = 0": [0, 0, 0, 61, 68, 83, 89, 93, 102, 113, 141, 159, 201, 210, 224, 240, 250, 278, 293, 326, 348], "ζ = 1/8*": [15, 18, 25, 63, 68, 80, 88, 91, 102, 114, 141, 158, 202, 210, 223, 239, 250, 277, 292, 327, 348], "ζ = 1/4*": [28, 34, 47, 63, 69, 76, 85, 90, 103, 113, 139, 157, 203, 210, 223, 238, 251, 274, 290, 330, 349], "ζ = 3/8*": [39, 47, 58, 61, 69, 75, 84, 89, 104, 112, 135, 155, 204, 211, 223, 237, 250, 271, 288, 331, 349], "ζ = 1/2": [44, 51, 56, 64, 69, 73, 86, 89, 104, 113, 132, 155, 204, 211, 223, 237, 250, 270, 287, 332, 350]}, "(0, ζ, 0)": {"ζ = 0": [0, 0, 0, 61, 68, 83, 88, 93, 102, 113, 141, 159, 203, 209, 224, 238, 246, 279, 290, 331, 350], "ζ = 1/8*": [14, 19, 27, 61, 70, 79, 87, 93, 102, 113, 141, 158, 203, 209, 224, 239, 246, 279, 289, 332, 350], "ζ = 1/4*": [26, 35, 50, 59, 70, 76, 85, 92, 102, 113, 139, 155, 204, 209, 224, 239, 245, 279, 285, 333, 351], "ζ = 3/8*": [34, 47, 57, 65, 67, 75, 85, 91, 103, 114, 135, 151, 205, 209, 224, 239, 244, 277, 283, 334, 351], "ζ = 1/2": [36, 51, 58, 66, 71, 74, 82, 93, 104, 115, 132, 150, 205, 210, 224, 238, 244, 276, 283, 334, 352]}, "(0, 0, ζ)": {"ζ = 0": [0, 0, 0, 61, 68, 83, 89, 93, 102, 114, 141, 159, 201, 206, 226, 239, 253, 284, 297, 323, 343], "ζ = 1/8*": [17, 17, 24, 61, 68, 81, 86, 90, 100, 115, 143, 158, 201, 206, 226, 240, 253, 283, 297, 325, 344], "ζ = 1/4*": [32, 32, 46, 62, 68, 74, 81, 83, 95, 116, 146, 154, 201, 206, 225, 241, 253, 282, 298, 331, 348], "ζ = 3/8*": [45, 46, 62, 63, 67, 69, 74, 76, 91, 114, 146, 154, 201, 205, 225, 241, 253, 282, 299, 336, 353], "ζ = 1/2": [52, 54, 59, 63, 67, 68, 70, 74, 90, 112, 145, 154, 201, 205, 225, 242, 253, 282, 300, 338, 354]}}, "density_of_states": {"bin_width_cm-1": 20, "percent_of_modes": [0, 4, 12, 16, 8, 7, 4, 7, 0, 0, 10, 7, 8, 5, 5, 0, 5, 5]}, "mean_frequency_cm-1": 161, "mean_frequency_by_element_cm-1": {"Mg": 229, "Ga": 165, "Al": 289, "Te": 103, "Se": 138}, "debye_temperature_of_the_mean_frequency_K": 310, "widest_gap_cm-1": 42, "branch_groups": [{"branches": 12, "range_cm-1": [0, 159], "kinetic_energy_percent": {"Te": 65, "Se": 19}}, {"branches": 2, "range_cm-1": [201, 211], "kinetic_energy_percent": {"Ga": 65, "Te": 31}}, {"branches": 1, "range_cm-1": [223, 228], "kinetic_energy_percent": {"Ga": 50, "Se": 33}}, {"branches": 4, "range_cm-1": [237, 300], "kinetic_energy_percent": {"Mg": 60, "Al": 22}}, {"branches": 2, "range_cm-1": [323, 357], "kinetic_energy_percent": {"Al": 85}}], "zero_point_energy_meV_per_atom": 30.0, "vibrational_free_energy_meV_per_atom": {"50 K": 29, "100 K": 23, "200 K": 0, "298 K": -33, "600 K": -180, "1000 K": -433}, "vibrational_entropy_J_per_K_mol_atoms": {"50 K": 6.2, "100 K": 15.1, "200 K": 28.4, "298 K": 37.4, "600 K": 54.3, "1000 K": 66.9}, "isochoric_heat_capacity_J_per_K_mol_atoms": {"50 K": 9.4, "100 K": 16.2, "200 K": 21.7, "298 K": 23.4, "600 K": 24.5, "1000 K": 24.8}, "isochoric_specific_heat_at_298_K_J_per_g_K": 0.28, "mean_on_site_force_constant_N_per_m": {"Mg": 81, "Ga": 134, "Al": 145, "Te": 110, "Se": 117}, "rms_displacement_along_one_axis_at_298_K_Å": {"Mg": 0.13, "Ga": 0.114, "Al": 0.117, "Te": 0.115, "Se": 0.116}, "rms_displacement_along_one_axis_at_0_K_Å": {"Mg": 0.063, "Ga": 0.046, "Al": 0.055, "Te": 0.042, "Se": 0.046}, "rms_displacement_by_axis_at_298_K_Å": {"Mg": {"a": 0.127, "b": 0.123, "c": 0.136}, "Ga": {"a": 0.113, "b": 0.115, "c": 0.113}, "Al": {"a": 0.121, "b": 0.122, "c": 0.111}, "Te": {"a": 0.114, "b": 0.116, "c": 0.117}, "Se": {"a": 0.118, "b": 0.115, "c": 0.109}}}, "structure": {"cell": {"a": 6.045, "b": 6.12, "c": 7.111, "alpha": 115.19, "beta": 113.92, "gamma": 90.94}, "sites": [["Mg", "1a", 0, 0, 0], ["Ga", "1a", 0.4735, 0.4727, 0.9912], ["Al", "1a", 0.2389, 0.712, 0.4775], ["Te", "1a", 0.0914, 0.5681, 0.7147], ["Te", "1a", 0.5966, 0.1132, 0.7126], ["Te", "1a", 0.8517, 0.858, 0.2654], ["Se", "1a", 0.377, 0.3757, 0.2534]], "relaxed_in": "r²SCAN+rVV10", "starting_structure": "a calculated one from the Open Quantum Materials Database"}, "ground_state": {"method": "r²SCAN+rVV10", "program": "dft", "energy_above_hull_meV_per_atom": 27, "magnetic_order": "none"}, "notes_on_the_results": {"notes": ["For the interpolation, each force constant, apart from the dipoles' part, which is summed by Ewald's method, is shared among its pair's periodic images, with weights that fall as the seventh power of their distance, and the shares are then adjusted to meet Born and Huang's conditions of rotational invariance and zero stress. That leaves the modes at the superlattice's own wavevectors as they were calculated.", "The zone's boundary is listed only where a wave doubles the cell. The softest mode there has 65% of its kinetic energy on Te, 15% on Se and 12% on Ga.", "The dispersion's lines are in the reciprocal axes of the conventional cell, and run from Γ up to the wave that doubles the primitive cell. A point with * is interpolated, which is least sure for the lowest branches, and can make a real mode imaginary, or an imaginary one real. At ζ = 0 the longitudinal modes have their shift for that direction."]}, "run_times": {"this_property": ["r²SCAN+rVV10 single point, 190 runs: from 10 s (7 atoms, 192 k-points) to 34 s (14 atoms, 96 k-points) on 16 vCPUs (AMD EPYC), summing to 61 min.", "r²SCAN DFPT permittivity and Born charges with their ground state (7 atoms, 96 k-points, further k-points of its own for the field's response): 50 s on 16 vCPUs (AMD EPYC).", "phonopy, phonon spectrum and thermal properties from given force constants (7 atoms): 3 s on 4 vCPUs (AMD EPYC).", "phonopy, phonon spectrum and thermal properties from given force constants (7 atoms): 13 s on 1 vCPU (Intel Xeon).", "phonopy, phonon density of states from given force constants (7 atoms): 5 s on 1 vCPU (Intel Xeon).", "phonopy, phonon dispersion from given force constants (7 atoms): 1 s on 1 vCPU (Intel Xeon).", "Together these used 17 vCPU-hours."]}}